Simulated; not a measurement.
{"material": "amorphous SiO₂/largely crystalline HfO₂ with an oxide layer of 75% In and 25% Ge", "family": "dipole layers between amorphous silica and largely crystalline hafnia", "design": {"dopant": "Ge", "codopant": "In", "share": 75}, "added_cations_1e14_per_cm2": {"Ge": 1.81, "In": 5.44}, "method": "Learned potentials made this structure. NEP89 quenched the two films, and PET-MAD relaxed them, and then, with every mass set to 25 u, melted the middle of the stack at 5000 K, held it at 3200 K for 4.5 ps, cooled it to 1400 K in 9 ps and then to 100 K, and relaxed it. r²SCAN at 500 eV (PAW, Γ point, dipole correction) then relaxed it for up to 12 steps, towards 0.12 eV/Å. Atoms tagged 0 stayed where the potentials put them, and those tagged 2 moved as one body. The undoped stacks' and crystalline oxides' values were calculated beforehand in the DFT code, with the same PAW files. A threshold shift is the vacuum step of a blank, which is the same stack with a layer of HfO₂, less this stack's.", "check_against_measurements": "This method missed its check: for six elements, differences between mean shifts were 0.32 V off, where 0.25 was allowed and predicting no change gives 0.44. That supports a large change's direction, and not its size. The other quantities are unchecked. No measured shift was compared for Ge. No measured shift was compared for In.", "limits": "There is no silicon channel, gate metal or fixed charge, and the layer was put at the interface by hand. The potentials have no explicit long-range electrostatics. PET-MAD's energies favour large dipoles more than r²SCAN's do, so it probably exaggerates differences between layers. The slab's free faces can set its gap. The melt's height is fixed by an assumed volume for each oxide, which the added thickness mostly repeats.", "note": "This is one small glass. Its step scatters from glass to glass by 0.6 to 1.2 V, depending on the layer, so only the mean of many is a prediction. A state's shares are as the DFT code divides it among the atoms, and another division would give other shares.", "zero_of_the_shifts": "The blank only adds HfO₂ to HfO₂, which should shift nothing, yet its vacuum step lies 0.26 ± 0.05 V from that of the stack with no layer, for an unknown cause. So the zero of these shifts is unsure by about that much, and those from the blank were mostly more negative than the measured ones. This layer's mean shift is negative from the blank and positive from the stack with no layer, so the calculation doesn't show which way it moves a threshold.", "threshold_shift_of_all_cells_V": {"mean": -0.143, "standard_error": 0.076, "cells": 127, "mean_from_the_stack_with_no_layer": 0.118}, "r2SCAN": {"vacuum_step_hafnia_less_silica_eV": 2.77, "slab_gap_eV": 1.469, "highest_filled_state_shares": {"O": 0.96, "Si": 0.0, "Hf": 0.04, "In": 0.0, "Ge": 0.0}, "lowest_empty_state_shares": {"O": 0.64, "Si": 0.36, "Hf": 0.0, "In": 0.0, "Ge": 0.0}, "threshold_shift_V": -4.561, "largest_force_left_eV_per_angstrom": 0.082, "dopants": {"Ge": {"effective_coordination_number": 4.2, "oxygen_bond_angstrom": 1.792, "share_of_its_oxygens_on_Si": 0.29, "share_of_its_oxygens_on_Hf": 0.43}, "In": {"effective_coordination_number": 5.19, "oxygen_bond_angstrom": 2.136, "share_of_its_oxygens_on_Si": 0.16, "share_of_its_oxygens_on_Hf": 0.8}}, "Si_O_Si_bridges": 42, "oxygens_on_one_Si": 10, "O_O_bonds": 0}, "structure_from_the_learned_potentials": {"cell_angstrom": [10.5, 10.5, 29.0], "elements": "O O Si O Si O Si O O O O Si O Si O O Si O O O O O O Si O O O O Si O O O Si Si Si O O Si O O Si O Si O O Si Si O O Si O Si Si O Si Si O O O O O O O O O O O Si O O Si Si Hf O O Hf O Hf Hf O O O O O O Hf O Hf O O O O O Hf Hf O Hf Hf O O Hf Hf O O Hf Hf Hf O O Hf O Hf O O O O O O Hf Hf O O O Hf O Hf O O O O O O O O O O O O Hf O O O Hf Hf O O In O Ge O Ge O In O In O In O O O O O In O In", "tags": "111000110001001010101111110011110111101001001100010100001011100110110101222222112212222211212222122111211211212111222212121211211121111121121121111111111111111111111", "positions_angstrom": [[2.522, 3.412, 14.511], [3.203, 6.04, 9.657], [0.496, 5.176, 11.975], [10.055, 2.446, 8.966], [4.059, 4.326, 6.016], [10.076, 6.903, 7.808], [3.185, 6.703, 11.207], [7.729, 2.75, 15.12], [9.13, 8.247, 5.929], [6.52, 6.773, 7.771], [8.006, 0.011, 5.861], [4.592, 9.236, 10.77], [5.602, 4.932, 5.95], [1.937, 6.441, 5.708], [0.739, 7.517, 9.731], [5.473, 0.71, 6.598], [5.367, 6.037, 13.307], [7.048, 4.171, 8.003], [6.652, 5.137, 12.938], [9.766, 10.467, 7.714], [8.913, 0.372, 10.138], [5.558, 8.284, 9.824], [4.144, 0.177, 10.078], [3.693, 1.566, 9.387], [7.332, 3.148, 10.526], [8.131, 0.672, 16.408], [3.003, 5.303, 5.17], [2.064, 6.485, 7.333], [9.244, 10.264, 11.626], [5.161, 2.892, 14.918], [1.255, 4.341, 8.702], [4.53, 6.237, 11.894], [3.913, 1.186, 6.442], [9.664, 7.471, 10.479], [6.553, 3.164, 9.219], [5.351, 9.542, 12.132], [1.865, 6.062, 11.879], [9.46, 9.825, 6.224], [4.3, 5.253, 14.263], [7.665, 1.368, 8.056], [1.809, 9.397, 5.966], [8.236, 7.619, 9.615], [6.841, 5.403, 6.948], [6.835, 9.361, 7.974], [9.77, 8.745, 11.42], [0.883, 3.078, 9.725], [6.793, 7.977, 8.83], [0.389, 10.054, 5.44], [3.007, 0.001, 5.733], [6.385, 10.473, 12.982], [3.948, 2.685, 5.724], [2.576, 5.181, 8.515], [1.074, 7.456, 8.169], [0.328, 6.162, 5.403], [9.141, 1.09, 8.73], [9.542, 6.713, 6.281], [0.382, 3.946, 16.08], [3.537, 4.511, 7.497], [6.258, 10.219, 14.612], [5.015, 2.583, 9.163], [0.532, 3.794, 11.104], [3.166, 1.264, 7.888], [1.465, 8.93, 7.528], [0.126, 2.106, 14.531], [3.251, 8.316, 10.984], [2.218, 7.992, 5.204], [10.434, 0.674, 12.235], [3.944, 3.952, 15.169], [8.254, 5.712, 6.168], [2.315, 2.277, 9.965], [6.946, 0.243, 7.104], [0.937, 3.593, 14.608], [9.78, 8.867, 23.393], [2.777, 2.37, 21.824], [8.026, 4.774, 23.819], [8.029, 0.96, 22.304], [9.775, 2.372, 21.821], [4.528, 0.96, 22.307], [4.729, 5.42, 18.165], [8.05, 1.191, 19.974], [2.777, 7.618, 21.807], [1.028, 10.012, 23.825], [7.915, 7.761, 15.832], [8.032, 10.016, 23.825], [9.779, 5.09, 22.005], [6.279, 8.868, 23.396], [6.277, 10.344, 22.015], [1.03, 6.205, 22.287], [9.954, 1.263, 18.053], [1.011, 3.679, 19.172], [4.525, 10.015, 23.83], [4.802, 6.911, 16.614], [9.784, 7.618, 21.805], [2.779, 3.623, 23.405], [6.278, 3.626, 23.4], [8.026, 2.33, 23.776], [2.691, 2.6, 19.747], [9.777, 3.624, 23.403], [9.78, 10.344, 22.009], [4.299, 3.772, 19.517], [8.053, 10.394, 18.341], [6.222, 1.393, 15.932], [4.53, 2.328, 23.781], [0.918, 6.477, 20.199], [6.265, 7.902, 19.714], [1.029, 0.959, 22.303], [9.738, 2.585, 19.656], [8.092, 6.464, 20.249], [1.028, 7.569, 23.763], [9.86, 7.754, 19.68], [1.029, 4.768, 23.821], [7.981, 5.192, 18.66], [0.912, 1.28, 20.193], [0.944, 9.06, 19.853], [6.278, 5.091, 21.999], [8.031, 7.576, 23.758], [6.274, 2.37, 21.82], [2.78, 5.088, 22.007], [1.104, 10.419, 18.38], [8.029, 6.208, 22.285], [0.922, 6.884, 16.117], [4.53, 4.772, 23.821], [8.038, 8.955, 19.782], [2.778, 8.866, 23.395], [2.693, 1.238, 18.351], [6.075, 8.236, 15.736], [1.024, 2.325, 23.778], [4.67, 6.409, 20.079], [6.226, 1.409, 18.009], [9.784, 9.178, 17.891], [6.28, 7.621, 21.806], [9.626, 6.329, 18.161], [6.327, 4.076, 18.109], [2.736, 9.067, 17.953], [8.001, 3.743, 20.102], [10.11, 9.582, 14.374], [4.532, 7.575, 23.758], [3.678, 8.889, 15.134], [6.15, 2.684, 19.643], [2.778, 10.343, 22.011], [3.744, 4.273, 16.71], [4.588, 1.319, 20.191], [4.529, 6.207, 22.286], [9.334, 2.346, 16.302], [2.726, 6.215, 18.187], [1.382, 0.03, 16.25], [2.752, 7.761, 19.718], [4.286, 0.712, 16.277], [0.565, 0.416, 13.892], [5.815, 7.414, 13.943], [2.938, 10.442, 15.421], [9.792, 6.101, 11.351], [6.701, 3.22, 13.295], [0.335, 4.632, 13.488], [4.451, 10.469, 18.41], [4.607, 8.993, 19.859], [0.891, 5.294, 17.742], [2.321, 0.488, 13.826], [6.011, 1.486, 12.644], [7.896, 10.18, 12.481], [6.319, 9.33, 17.709], [9.044, 3.583, 17.821], [9.866, 8.248, 15.946], [6.532, 6.552, 18.258], [2.828, 7.529, 16.434]]}, "structure_after_r2SCAN": {"cell_angstrom": [10.5, 10.5, 29.0], "elements": "O O Si O Si O Si O O O O Si O Si O O Si O O O O O O Si O O O O Si O O O Si Si Si O O Si O O Si O Si O O Si Si O O Si O Si Si O Si Si O O O O O O O O O O O Si O O Si Si Hf O O Hf O Hf Hf O O O O O O Hf O Hf O O O O O Hf Hf O Hf Hf O O Hf Hf O O Hf Hf Hf O O Hf O Hf O O O O O O Hf Hf O O O Hf O Hf O O O O O O O O O O O O Hf O O O Hf Hf O O In O Ge O Ge O In O In O In O O O O O In O In", "tags": "111000110001001010101111110011110111101001001100010100001011100110110101222222112212222211212222122111211211212111222212121211211121111121121121111111111111111111111", "positions_angstrom": [[2.383, 3.534, 14.303], [3.098, 6.059, 9.61], [0.43, 5.266, 11.936], [10.055, 2.446, 8.966], [4.059, 4.326, 6.016], [10.076, 6.903, 7.808], [3.108, 6.761, 11.148], [7.554, 2.978, 14.919], [9.13, 8.247, 5.929], [6.52, 6.773, 7.771], [8.006, 0.011, 5.861], [4.533, 9.246, 10.696], [5.602, 4.932, 5.95], [1.937, 6.441, 5.708], [0.712, 7.58, 9.713], [5.473, 0.71, 6.598], [5.292, 6.169, 13.17], [7.048, 4.171, 8.003], [6.591, 5.292, 12.815], [9.766, 10.467, 7.714], [8.869, 0.385, 10.119], [5.515, 8.288, 9.765], [4.121, 0.176, 9.976], [3.676, 1.592, 9.388], [7.284, 3.323, 10.566], [7.954, 0.909, 16.174], [3.003, 5.303, 5.17], [2.064, 6.485, 7.333], [9.184, 10.324, 11.658], [5.007, 3.029, 14.6], [1.22, 4.304, 8.612], [4.499, 6.292, 11.709], [3.913, 1.186, 6.442], [9.643, 7.551, 10.472], [6.514, 3.236, 9.256], [5.241, 9.617, 12.044], [1.797, 6.152, 11.844], [9.46, 9.825, 6.224], [4.162, 5.388, 14.038], [7.665, 1.368, 8.056], [1.809, 9.397, 5.966], [8.229, 7.667, 9.582], [6.841, 5.403, 6.948], [6.835, 9.361, 7.974], [9.767, 8.825, 11.391], [0.866, 3.103, 9.72], [6.793, 7.977, 8.83], [0.389, 10.054, 5.44], [3.007, 0.001, 5.733], [6.279, 10.588, 12.835], [3.948, 2.685, 5.724], [2.531, 5.158, 8.488], [1.074, 7.456, 8.169], [0.328, 6.162, 5.403], [9.141, 1.09, 8.73], [9.542, 6.713, 6.281], [0.302, 4.109, 15.998], [3.537, 4.511, 7.497], [6.068, 10.422, 14.444], [5.005, 2.613, 9.161], [0.534, 3.894, 11.048], [3.166, 1.264, 7.888], [1.465, 8.93, 7.528], [-0.051, 2.293, 14.42], [3.17, 8.36, 10.86], [2.218, 7.992, 5.204], [10.282, 0.823, 12.244], [3.808, 4.087, 14.941], [8.254, 5.712, 6.168], [2.316, 2.331, 9.948], [6.946, 0.243, 7.104], [0.816, 3.724, 14.531], [9.502, 9.141, 23.147], [2.498, 2.644, 21.578], [7.747, 5.048, 23.573], [7.751, 1.234, 22.058], [9.496, 2.646, 21.575], [4.249, 1.234, 22.061], [4.472, 5.655, 17.929], [7.803, 1.474, 19.749], [2.499, 7.892, 21.561], [0.75, 10.286, 23.579], [7.643, 7.914, 15.645], [7.753, 10.29, 23.579], [9.5, 5.364, 21.759], [6.001, 9.143, 23.151], [5.999, 10.618, 21.769], [0.752, 6.479, 22.041], [9.703, 1.546, 17.834], [0.75, 3.95, 19.005], [4.247, 10.289, 23.584], [4.507, 7.083, 16.338], [9.505, 7.892, 21.559], [2.501, 3.897, 23.159], [6.0, 3.9, 23.154], [7.748, 2.604, 23.53], [2.431, 2.852, 19.511], [9.498, 3.898, 23.157], [9.502, 10.618, 21.763], [4.038, 4.024, 19.279], [7.779, 10.688, 18.12], [6.06, 1.603, 15.734], [4.252, 2.602, 23.535], [0.623, 6.745, 19.896], [5.98, 8.148, 19.495], [0.75, 1.233, 22.057], [9.473, 2.873, 19.453], [7.816, 6.749, 19.99], [0.75, 7.843, 23.517], [9.568, 8.052, 19.446], [0.75, 5.042, 23.575], [7.712, 5.48, 18.41], [0.65, 1.532, 19.941], [0.673, 9.342, 19.625], [6.0, 5.365, 21.753], [7.753, 7.85, 23.512], [5.995, 2.645, 21.574], [2.502, 5.362, 21.761], [0.824, 10.689, 18.167], [7.751, 6.483, 22.039], [0.681, 7.05, 15.874], [4.252, 5.046, 23.575], [7.737, 9.237, 19.514], [2.5, 9.14, 23.149], [2.41, 1.503, 18.085], [5.816, 8.424, 15.584], [0.746, 2.599, 23.532], [4.405, 6.667, 19.836], [6.048, 1.68, 17.793], [9.535, 9.466, 17.658], [6.002, 7.895, 21.56], [9.328, 6.674, 17.867], [6.087, 4.34, 17.884], [2.415, 9.34, 17.663], [7.744, 4.036, 19.863], [9.941, 9.654, 14.21], [4.254, 7.849, 23.512], [3.535, 9.128, 14.961], [5.896, 2.963, 19.424], [2.5, 10.617, 21.765], [3.612, 4.408, 16.477], [4.319, 1.579, 19.925], [4.251, 6.481, 22.04], [9.142, 2.623, 16.127], [2.489, 6.449, 17.942], [1.178, 0.348, 15.873], [2.473, 8.019, 19.467], [4.088, 1.013, 16.07], [0.437, 0.54, 13.954], [5.632, 7.587, 13.753], [2.827, 10.701, 15.166], [9.728, 6.153, 11.275], [6.615, 3.346, 13.068], [0.188, 4.77, 13.428], [4.176, 10.749, 18.166], [4.322, 9.24, 19.563], [0.614, 5.582, 17.628], [2.176, 0.65, 13.568], [5.989, 1.584, 12.356], [7.765, 10.157, 12.37], [6.042, 9.649, 17.392], [8.826, 3.905, 17.595], [9.581, 8.354, 15.809], [6.248, 6.845, 17.993], [2.553, 7.765, 16.188]]}, "run_times": ["melt and quench of 2 cells with the learned potential PET-MAD, 64 runs (165 atoms): 2,403 to 6,592 s each on 4 vCPUs (AMD EPYC, Intel Xeon).", "r²SCAN relaxation, 128 runs (165 atoms): 144 to 1,420 s each on 16 vCPUs (AMD EPYC, Intel Xeon).", "HSE06 single point, 4 runs (165 atoms): 436 to 690 s each on 16 vCPUs (AMD EPYC, Intel Xeon)."]}